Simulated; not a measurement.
{"formula": "FePd2Se2", "space_group": "Ibam", "property": "dilute substitutional solute", "of": {"solute": "P"}, "method": {"name": "r²SCAN supercell, relaxed in a fixed cell and corrected for its strain", "program": "dft", "known_error": "In pure non-magnetic metals, plain r²SCAN missed 22 measured heats of solution by 0.13 eV on average and up to 0.5, 32 changes of volume by 0.6 Å³ and up to 3.8, with transition metals' the worst, and 18 bindings with a vacancy by 0.07 eV and up to 0.2, and all three heats at saturation were 0.3 to 0.7 eV too high; no compound was checked; no magnet was checked in this functional."}, "notes": ["One atom of P took the place of one of Se or Pd or Fe in an antiferromagnetic supercell of 60 atoms that repeats every 10.0 Å, and the atoms were relaxed in the fixed cell. Each of five unlike sites was calculated.", "The remaining notes are on the crystal's structure and ground state.", "r²SCAN can give a metal moments that are too large, or that the real one lacks, and can choose the wrong order."], "caution": "The crystal's structure or ground state is in some doubt; see the notes after the results.", "structure": {"cell": {"a": 6.147, "b": 10.888, "c": 4.985}, "sites": [["Fe", "4a", 0, 0, 0.25], ["Pd", "8j", 0.1249, 0.3907, 0], ["Se", "8j", 0.2185, 0.1453, 0]], "relaxed_in": "r²SCAN", "starting_structure": "a calculated one from the Materials Project"}, "values": {"replaces": "Se", "heat_of_solution_from_its_element_eV": -0.86, "chemical_potential_of_the_replaced_atom_for_that_heat_from_its_element_eV": -0.63, "heat_of_solution_at_saturation_eV": 0.87, "change_of_volume_Å3_per_solute_atom": -3.9}, "ground_state": {"method": "r²SCAN", "program": "dft", "energy_above_hull_meV_per_atom": 90, "magnetic_order": "antiferromagnetic"}, "notes_on_the_results": {"notes": ["Its heat of solution on Se is −0.86 eV, counted from black P (space group Cmce; measured enthalpies usually start from red P or else from white P, which lies higher), so dissolving it gives off heat. By these energies the host lies above a mixture of other phases, and so can't grow in equilibrium. The conditions that those would set stand in for its growth, with a chemical potential, counted from the element at 0 K, of −0.63 eV for Se. The heat would be −0.67 eV on Se, 0.85 eV on Pd, 0.91 eV on Pd and 0.99 eV on Fe. At saturation the heat on Se is 0.87 eV, with chemical potentials, counted from the elements at 0 K, of −1.73 eV for P and −0.63 eV for Se, in equilibrium with solid FeSe from the Materials Project, solid Pd₁₇Se₁₅ from the Materials Project, solid Fe₂Pd₇ (structure by analogy) and solid FePd₅P from OQMD. That heat depends on how stable solid Fe₂Pd₇ and solid FePd₅P really are, for which only a predicted structure was used. The higher the heat at saturation, the less dissolves. The host lies 90 meV per atom above its competing phases of other formulas, and is taken as level with them for the chemical potentials, which is a convention: setting them by the host and some of those phases could move a heat by many times that much.", "With the P on Se, relaxing moves the nearest atoms: 2 Fe by 0.05 Å inwards; 4 Pd by 0.05 to 0.37 Å inwards. The P ends 0.17 Å off the site, and as nearest neighbours has 2 Fe at 2.35 Å and 5 Pd at 2.35 to 2.65 Å. By the cell's stress and the host's bulk modulus, each atom of P would shrink the crystal by 3.9 Å³, or 23% of a mean atom's volume. The P itself has next to no moment. The cell has a net moment of 0.28 μB.", "On Se the P would change the volume by −4.1 Å³, and has 2 Fe at 2.33 Å and 5 Pd at 2.38 to 2.63 Å. On Pd it would change the volume by +10.1 Å³, ends 0.84 Å off the site, and has 1 Se at 2.26 Å and 3 Pd at 2.31 to 2.43 Å. On Pd it would change the volume by +10.9 Å³, ends 0.82 Å off the site, and has 1 Se at 2.25 Å and 3 Pd at 2.31 to 2.42 Å. On Fe it would change the volume by +8.9 Å³, ends 0.91 Å off the site, and has 2 Pd at 2.30 Å, 2 Fe at 2.33 to 2.38 Å and 2 Se at 2.51 Å.", "No site between the atoms was calculated. Each cell was relaxed again after the P had been pushed 0.3 Å off its place, so that no symmetry could hold it. That gained no more than 0.02 eV. A lower form may still have been missed. Zero-point motion and the entropy of vibrations are left out.", "The remaining notes are on the crystal's structure and ground state.", "In its magnetic order, a distortion strains the crystal by up to 0.5% and shifts atoms by up to 0.06 Å, which is averaged out in the structure that is given."]}, "run_times": {"this_property": ["Choice of a supercell: 2 s on 16 vCPUs (Intel Xeon).", "r²SCAN single point, 8 runs (spin-polarised): from 2.8 min (20 atoms, 450 k-points) to 32 min (60 atoms, 150 k-points) on 16 vCPUs, summing to 1.9 h.", "r²SCAN relaxation in a fixed cell, 15 runs (60 atoms, 18 k-points, spin-polarised): from 2.5 min (5 steps) to 19 min (12 steps) on 16 vCPUs, summing to 92 min.", "Together these used 55 vCPU-hours.", "Its runs, timed or not, include those on the perfect crystal, but not any shared ones behind its elements' energies and its competing phases."]}}